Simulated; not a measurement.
{"material": "amorphous B₆₆N₂₆C₈ at 3.087 g/cm³", "nominal_atomic_percent": {"B": 66.0, "C": 8.0, "N": 26.0}, "how_its_cells_were_made": "Learned potentials (NEPs) cooled 6 melts of about 100 atoms (starting temperature 4000 to 4700 K) at 9 to 160 K/ps, at the stated density. Of several coolings of each, the amorphous one of lowest energy was annealed by the learned potential PET-MAD. The amorphous ones were 6 from NEP89. VASP, in r²SCAN+rVV10 without spin, then relaxed each glass's atoms at 0 K. Springs hindered gas molecules from forming while it was hot. The density is an input. So fast a quench leaves far more dangling bonds than a real film has, and the composition may really crystallise or unmix.", "cells": 6, "density": {"method": "It's an input.", "g_per_cm3": 3.09}, "pressure": {"method": "The static pressure at that density, in r²SCAN+rVV10 by our DFT code.", "known_error": "It was within 1.5 GPa of VASP's in 19 films. It depends on the quench, and isn't a prediction of a deposited film's stress.", "caution": "Some of these results are doubtful; see the notes after them.", "gpa": 17.3, "notes_on_the_results": {"caution": ["At this density the quenched network is strongly compressed, so the values below aren't those of a film that is free of stress."]}}, "thermal_conductivity": {"method": "Calculated by the harmonic theory of Allen and Feldman, in r²SCAN+rVV10 without spin, by our plane-wave PAW DFT code. That relaxed each cell's atoms again at its volume, to 0.003 eV/Å, and found its force constants by perturbation theory, at 500 eV and the k-point (¼, ¼, ¼). They were interpolated to 4×4×4 wavevectors, with the long-ranged forces of the Born charges. Those forces are left out in cells 1, 4 and 6, and the levels there are smeared by 0.05 eV. A mode's diffusivity sums its couplings to the others by the heat flux, and we gave that sum's delta function a Gaussian's standard deviation of 2.5 to 2.6 meV, which is four spacings of the lower half of the modes. The modes have Bose–Einstein statistics, and the structure is frozen at every temperature. Anharmonicity, the long free paths of sound waves, any electrons' heat and a film's interfaces are left out.", "known_error": "It failed its check, and can read far too low. For 17 films of silicon nitride, silicon and carbon at room temperature, it gave a median 0.7 of the measured value, and 0.4 to 1.0 for eight in ten. It told them apart no better than one constant does. Hydrogenated silicon came out at a third of the measured value, and a bulk diamond-like carbon at under a tenth. Three carbon films read 0.8 to 1.5 at room temperature, and 0.4 to 0.9 at 100 K.", "numerical_tests": "In tests on ten networks' cells, more k-points moved the value at 300 K by 1% or less, and the Born charges' forces by up to 3%. Twice the atoms raised silicon's by 11%. VASP's force constants, with our own sum, agreed within about 1% in one cell.", "cautions": ["Some of these results are doubtful; see the notes after them."], "at_300_k_w_per_m_k": 2.23, "its_standard_error_over_the_cells": 0.03, "by_cell_at_300_k_w_per_m_k": {"1": 2.16, "2": 2.27, "3": 2.19, "4": 2.17, "5": 2.24, "6": 2.33}, "thermal_diffusivity_at_300_k_mm2_per_s": 0.844, "by_temperature_w_per_m_k": {"100 K": 0.49, "150 K": 0.967, "200 K": 1.45, "250 K": 1.87, "300 K": 2.23, "400 K": 2.73, "500 K": 3.06, "600 K": 3.26}, "notes_on_the_results": {"cautions": ["In every cell, halving or doubling the Gaussian changes the value at 300 K by 10 to 13%.", "In every cell, halving or doubling the Gaussian changes the value at 100 K by 30 to 41%.", "Cell 1: Its response to a field was very uneven, or off by over 10% by the program's estimate, so it was run again without the field.", "Cell 4: Its response to a field was very uneven, or off by over 10% by the program's estimate, so it was run again without the field.", "Cell 6: Its response to a field was very uneven, or off by over 10% by the program's estimate, so it was run again without the field."]}}, "minimum_thermal_conductivity": {"method": "Cahill and Pohl's formula, for comparison, with the speeds of sound from Voigt's averages of VASP's r²SCAN+rVV10 elastic constants. For those a learned potential proposed how the ions follow a strain.", "known_error": "For 17 films, the value at 300 K was a median 0.75 of the measured one, and 0.55 to 1.5 for eight in ten. It told them apart no better than one constant does.", "longitudinal_and_transverse_speeds_km_per_s": [14.6, 8.92], "at_300_k_w_per_m_k": 1.9, "at_high_temperature_w_per_m_k": 5.3}, "thermodynamics": {"method": "Our harmonic sums over the same r²SCAN+rVV10 modes of our DFT code, at constant volume.", "known_error": "They weren't checked against measurements. They leave out anharmonicity, expansion, the glass transition and the configurational entropy.", "heat_capacity_j_per_g_k": {"100 K": 0.0903, "150 K": 0.247, "200 K": 0.446, "250 K": 0.655, "300 K": 0.854, "400 K": 1.18, "500 K": 1.42, "600 K": 1.59}, "vibrational_entropy_at_300_k_j_per_k_and_mole_of_atoms": 5.3, "zero_point_energy_mev_per_atom": 143.0}, "vibrations": {"method": "Our sums over the same harmonic r²SCAN+rVV10 modes and Allen–Feldman diffusivities of our DFT code, with the cells pooled. A participation ratio is 1 where all atoms share a mode's energy equally.", "known_error": "They weren't checked against measurements. In four cells of various glasses, VASP's wavenumbers agreed within about 5 cm⁻¹ (root mean square). So small a cell describes the lowest band poorly, and overstates a localised mode's participation ratio.", "columns": ["per cent of the modes", "their mean diffusivity in mm²/s", "per cent of the conductivity at 300 K", "their mean participation ratio at Γ", "per cent of the infrared intensity at Γ, by the Born charges of cells 2, 3 and 5"], "by_wavenumber_per_cm": {"0 to 100": [0.1, 8.091, 2.1, null, 0.0], "100 to 200": [1.2, 3.139, 10.9, 0.14, 1.0], "200 to 300": [3.6, 1.58, 14.8, 0.34, 2.6], "300 to 400": [6.5, 1.063, 16.1, 0.45, 3.1], "400 to 500": [9.3, 0.868, 16.3, 0.5, 3.1], "500 to 600": [11.0, 0.79, 14.8, 0.53, 4.7], "600 to 700": [11.2, 0.712, 11.2, 0.53, 4.6], "700 to 800": [10.3, 0.566, 6.5, 0.49, 6.1], "800 to 900": [10.2, 0.399, 3.5, 0.44, 8.0], "900 to 1000": [10.7, 0.283, 2.0, 0.41, 15.6], "1000 to 1100": [10.4, 0.221, 1.2, 0.37, 18.4], "1100 to 1200": [8.4, 0.164, 0.5, 0.3, 16.8], "1200 to 1300": [4.9, 0.092, 0.1, 0.16, 10.7], "1300 to 1400": [1.7, 0.037, 0.0, 0.07, 3.5], "1400 to 1500": [0.3, 0.007, 0.0, 0.03, 1.3], "1500 to 1600": [0.1, 0.001, 0.0, 0.02, 0.3]}}, "dielectric_response": {"method": "Perturbation theory in r²SCAN+rVV10 by our DFT code, on a shifted 2×2×2 mesh, with the ions' part from the harmonic modes at Γ. One soft mode can dominate that part in a cell, so these are medians over cells 2, 3 and 5.", "known_error": "These weren't checked against measurements, and defect levels in a quenched cell's gap can inflate them. In 16 cells the electronic constant was a median 7% above that of a method in VASP, and the static one 11%.", "electronic_dielectric_constant": 10.1, "static_dielectric_constant": 15.6, "mean_born_charges_e": {"B": 1.14, "C": -1.91, "N": -2.3}}, "run_times": ["r²SCAN+rVV10 relaxation, perturbation theory with a field and Allen–Feldman sums in our DFT code, 6 runs (100 atoms): 301 to 381 s each on 16 vCPUs (AMD EPYC).", "r²SCAN+rVV10 relaxation, perturbation theory and Allen–Feldman sums in our DFT code, 3 runs (100 atoms): 235 to 256 s each on 16 vCPUs (AMD EPYC)."]}